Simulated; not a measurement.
{"formula": "ErCrO4", "space_group": "I4_122", "property": "electric field gradients and quadrupole couplings", "method": {"name": "r²SCAN+U (U = 1 eV on Cr)", "program": "our DFT code", "known_error": "In our tests on 74 crystals, none a known magnet or with a U, 83 quadrupole couplings lay typically 10% from the measured ones, but small ones can be far off, and in four salts with nearly degenerate d orbitals Fe's Mössbauer splittings were mostly 1.6 to 3 times too large."}, "notes": ["The gradients are for atoms at rest. Vzz is the tensor's principal value of largest size. A coupling is the size of eQVzz/h, for the isotope's tabulated quadrupole moment Q (Stone, IAEA, INDC(NDS)-0833, 2021).", "The gradients are those of the magnetic state, whose order, uneven filling of the orbitals or slight distortion can give a site a gradient or an asymmetry that the structure's symmetry forbids. Where it makes a site's atoms differ, the largest is given. An NQR line leaves out the hyperfine field of that order, which would split it.", "Any hyperfine field from the 4f moments of Er is left out.", "The remaining notes are on the crystal's structure and ground state.", "Er is calculated as trivalent, with its 4f electrons held in the core, so their moment and levels are left out. Its PAW file is pslibrary's, regenerated with an added f projector that was set by agreement with VASP.", "r²SCAN+U can choose the wrong magnetic order, or give one to a crystal that really has none.", "With a U, an order of the d orbitals can distort a crystal far more than it really does."], "caution": "Some of these results are doubtful; see the notes after them.", "values": {"sites": {"Er": {"Vzz_1e21_V_per_m2": null}, "Cr": {"Vzz_1e21_V_per_m2": 10.7, "asymmetry": 0.36, "isotope": "53Cr", "quadrupole_coupling_size_MHz": 38.8, "highest_NQR_line_MHz": 19.8}, "O": {"Vzz_1e21_V_per_m2": -4.2, "asymmetry": 0.99, "isotope": "17O", "quadrupole_coupling_size_MHz": 2.6, "highest_NQR_line_MHz": 0.69}}}, "structure": {"cell": {"a": 7.046, "c": 6.193}, "sites": [["Er", "4a", 0, 0, 0], ["Cr", "4b", 0, 0, 0.5], ["O", "16g", 0.0048, 0.6841, 0.9256]], "relaxed_in": "r²SCAN+U (U = 1 eV on Cr)", "starting_structure": "a measured one from the Crystallography Open Database"}, "ground_state": {"method": "r²SCAN+U", "program": "our DFT code", "energy_above_hull_meV_per_atom": 0, "magnetic_order_without_4f_moments": "ferromagnetic"}, "notes_on_the_results": {"notes": ["In 10²¹ V/m², Vzz comes out as +7.04 (asymmetry 0.49) at Er. That isn't given as a value, since the 4f electrons are frozen as a round shell, which leaves out their own gradient.", "By Löwdin's projections, O's p orbital along the axis of Vzz holds 1.70 electrons, and the two across it 1.57 each on average. These counts move charge from anions to cations, so they compare only between sites with like neighbours, and to about 0.03 electron. In our tests an imbalance of under 0.2 electron followed the gradient poorly.", "Where the asymmetry is near 1, Vzz's sign and axis say little.", "The remaining notes are on the crystal's structure and ground state.", "The crystal's structure is within 0.1 Å of space group I4_1/amd.", "The crystal's relaxation began in space group I4_1/amd with 12 atoms in the primitive cell, and didn't keep that symmetry.", "The electrons with a U may settle in several states, and this is the lowest that a search found in this cell.", "In our tests on oxides of tetravalent or pentavalent Cr, so narrow a gap in r²SCAN with a U was typically a quarter of HSE06's. So it may be several times too narrow, though the only one that we could set against measurement was too wide."]}, "run_times": {"this_property": ["Our DFT code, r²SCAN+U single point with electric field gradients (12 atoms, 256 k-points, spin-polarised): 80 s on 4 vCPUs (AMD EPYC).", "Our DFT code, r²SCAN+U single point (12 atoms, 256 k-points, spin-polarised): 58 s on 4 vCPUs (AMD EPYC).", "Together these used 9.2 vCPU-minutes."]}}